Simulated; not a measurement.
{"formula": "ZnSc2S4", "space_group": "Fd-3m", "property": "point defect", "of": {"defect": "F on S's site"}, "method": {"name": "HSE06 supercell at one k-point, with the atoms held where r²SCAN left them after a search in PBEsol, and corrected for its size", "program": "VASP 6.6.1, with our DFT code for the band gap and the permittivities, and pydefect 0.10.1 for the correction", "known_error": "Twenty donors' levels were 0.13 eV from measured ones on average, but the eight deeper than 0.1 eV were 0.3 off and the worst 1.2."}, "notes": ["Charges from +1 to −1 were calculated, in a supercell of 56 atoms whose images lie 10.5 Å apart. There, at one mean-value k-point, away from Γ, VASP relaxed ten defect structures with PBEsol, and then, with r²SCAN, the best at each charge that the defect held. A relaxation stops, often at its first step in the second functional, once it is predicted to gain under 4 meV more in the first or 8 meV in the second, and that gain is counted. One that runs out of steps may have up to 50 meV left. The size correction (after Kumagai and Oba) uses a static permittivity of 15.4.", "Only the nearest neighbours are listed, so longer bonds may be left out.", "A shallow level's depth isn't the hybrid's own, since the model takes its mass and permittivity from the study in r²SCAN."], "caution": "Some of these results are doubtful; see the notes after them.", "structure": {"origin_choice": 2, "cell": {"a": 10.491}, "sites": [["Zn", "8a", 0.125, 0.125, 0.125], ["Sc", "16d", 0.5, 0.5, 0.5], ["S", "32e", 0.2545, 0.2545, 0.2545]], "relaxed_in": "r²SCAN", "starting_structure": "a calculated one from the Materials Project"}, "values": {"host_band_gap_eV": 1.57, "stable_charges": [1, 0], "transition_levels": [{"charges": "+1/0", "above_valence_band_eV": 1.55, "below_conduction_band_eV": 0.02, "kind": "shallow donor"}]}, "ground_state": {"method": "r²SCAN", "program": "our DFT code", "energy_above_hull_meV_per_atom": 3, "magnetic_order": "none"}, "notes_on_the_results": {"notes": ["VASP then ran HSE06 on two of the defect's structures and on the perfect cell, with the atoms held. Those are the states that were stable in r²SCAN or might become so, and the hybrid hasn't tested any other charge. The valence-band top is the perfect cell's highest level, moved by r²SCAN's step from its k-point to the true top, and the gap of 1.6 eV is HSE06's by our DFT code.", "As the Fermi level rises through the gap, the defect's charge goes from +1 to 0. (+1/0) is shallow: no deeper state of its electron was found, and a hydrogen-like model with a calculated band mass of 0.32 free-electron masses binds it by roughly 0.018 eV. No negative state was found to be stable in the gap.", "Counting from the valence-band top, the study from r²SCAN's energies, in the same gap, has (+1/0) shallow, about 0.018 eV from the conduction-band bottom by a hydrogen-like model.", "At a charge of +1, it has 3 Sc at 2.23 Å, where S had 1 Zn at 2.35 Å and 3 Sc at 2.58 Å (of which 1 Zn is now 3.87 Å away), and lies 0.7 Å off the site, and one Zn atom has moved 0.8 Å away from the defect's site.", "In HSE06 some of the charge is in a band at a charge of 0, so that state is left out.", "At a charge of −1 the extra electrons spread widely from each of the search's usual starting structures that settled in PBEsol, whose conduction band lies too low. So four distorted starting structures were relaxed again at a k-point where that band lies 0.83 eV higher. None gave a settled structure with those electrons localised in the gap. A DX centre isn't ruled out.", "These further numbers aren't settled. A state at a charge of 0 isn't counted, since some of the charge is in a band. If it is counted, then by HSE06's own states, at +1 and 0, (+1/0) lies 0.45 eV inside the conduction band. The energy of so spread an electron depends on the cell. At its one k-point, the perfect crystal's lowest empty level lies 0.59 eV above the conduction-band bottom, and the electron gains up to 0.11 eV by exchange with itself.", "The remaining notes are on the crystal's structure and ground state.", "Learned potentials relaxed some other structures of this formula and put them higher, and DFT didn't calculate them, so one may still be lower.", "At its size, the gap in r²SCAN is typically 20 to 40% too narrow, by our tests, and can be under half the real one."]}, "run_times": {"this_property": ["Our DFT code, r²SCAN single point (14 atoms, 3×3×3 k-mesh): 7 s on 4 vCPUs (AMD EPYC).", "Our DFT code, HSE06 single point (14 atoms, 4×4×4 k-mesh): 33 s on 16 vCPUs (AMD EPYC).", "Our DFT code, r²SCAN single point with band energies (14 atoms, 4×4×4 k-mesh, bands at 4 k-points): 10 s on 4 vCPUs (AMD EPYC).", "Our DFT code, r²SCAN DFPT Γ-point phonons, permittivity and Born charges with their ground state (14 atoms, 5×5×5 k-mesh, further k-points of its own for the field's response): 49 s on 16 vCPUs (AMD EPYC).", "pydefect, finite-size charge corrections, 10 runs: 2 to 3 s each on 4 vCPUs, summing to 21 s.", "Its runs, timed or not, include those on the perfect crystal, and the semilocal search for the defect's structures."]}}